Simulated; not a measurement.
{"property": "hyperfine couplings of a paramagnetic defect, as ESR and ENDOR would see them", "host": "rock-salt MgO", "formula": "MgO", "defect": "Sc on a site of Mg next to Sc on a site of Mg", "symbol": "Sc_Mg–Sc_Mg", "charge": 1, "spin_S": "1/2", "method": "Every coupling is calculated by DFT, and not measured, in the plane-wave PAW program VASP 6.6.1 (a patched build), with the tensors as in Szász, Hornos, Marsman and Gali (Phys. Rev. B 88, 075202). Each is under its method's name: the screened hybrid HSE06; DD-PBE0, an unscreened hybrid with a share of 1/ε∞ = 0.333 of exact exchange (with ε∞ from r²SCAN in our DFT code); the meta-GGA r²SCAN; or the GGA PBEsol. With less exact exchange a trapped carrier tends to spread further. The cell has 160 sites, on r²SCAN's lattice from our DFT code, with the Γ point alone, a cutoff of 405 eV and the PAW files Mg_pv, O and Sc_sv. The starting structure and the spin came from an earlier search over sites, shapes and spins, in r²SCAN and HSE06 in our DFT code. HSE06 relaxed it at that spin, aiming at forces under 0.05 eV/Å. Each method was then made self-consistent at that one structure and spin, from HSE06's orbitals. The contact term includes VASP's perturbative term for the core's polarisation at O and Sc, which VASP finds with a GGA's potential in every method. The calculation is scalar-relativistic, with no spin–orbit coupling, and so has no g shift and no orbital term. It has no vibrations either. Nuclear spins, moments and abundances are from EasySpin's table, after Stone (IAEA INDC(NDS)-0658 and 0650).", "lab_check": "Couplings of a host's own d metal, or of a guest like it, with spin in its d shell are hardly checked, and may be as poor as those of other transition metals. For transition-metal guests' own nuclei, the method missed its check against 28 measured couplings: HSE06's median error in a coupling's size was 39%, with 8 within 30%. DD-PBE0's was 39%, r²SCAN's 51% and PBEsol's 48%. Even the 16 d³ and d⁵ ions of V to Fe, which have little orbital moment, were all too small in size in HSE06, by 30 to 57%. The 5 d⁷ and d⁸ ions of Co, Ni and Cu, whose orbital term is left out, were all too large, by 15 to 216%. For nuclei other than transition-metal guests' own, the method passed its check against 73 measured couplings of 45 centres: HSE06's median error in a coupling's size was 7%, with 65 within 30%. DD-PBE0's was 7%, r²SCAN's 10% and PBEsol's 19%. HSE06's median error in 16 measured quadrupole couplings' sizes was 8%, and 58 of 71 centres had the point group of their source's model. Signs weren't checked, and many of the measured values were read from abstracts or from others' tables. Another 8 measured centres have no finished calculation.", "known_error": "In tests in HSE06 on a few centres, the largest coupling of the atom with the most spin changed by up to 7% in a cell twice as large (5 centres, in SiC, AlN, Si₃N₄ and HfO₂), by up to 3% with a higher cutoff and finer grids (9 centres), and by under 1% when relaxed further (10). In the first two of those tests, weaker couplings changed by up to 11% and 6%. All of those were at the Γ point. For five more centres in smaller cells of InGaZnO₄, In₂O₃ and ZnO, three of them at a mean-value point, the higher cutoff and finer grids changed none by over 4%. In narrower gaps the spin reaches further, and the errors are larger: for Se⁺ in Si, in PBEsol, 512 sites on a mesh changed the nearest Si's coupling by about 20%, and a weaker one by over a factor of two. Each PAW file was tested on a few small radicals or free ions, against all-electron X2C in PySCF in the same functional, with the coupling's operator by our own code. Each isotope below has VASP's error in a for the worst test with s-like spin, and for the worst with pure p or d spin, whose a comes from polarisation alone, where there was such a test. Those errors are percentages of the all-electron HSE06 value, and a positive one lies on the side away from zero. With p or d spin, much of r²SCAN's and PBEsol's difference from HSE06 in a is this error in the core's treatment, so b and the atoms' spins compare the functionals more fairly. The field gradients weren't tested in that way. Quadrupole couplings of B, Zn, Ga, Ge and In may be somewhat off. Searching 61 defects again, with three times the random moves, found a lower state at 7 of their 183 stable charges (4%).", "definitions": "Couplings are for H = S·A·I, with the state's whole spin S, and include the sign of the isotope's magnetic moment. The isotropic part a is the contact term. The axial part b is half of the dipolar principal value of largest size, so an axial tensor has a + 2b along its axis and a − b across it. At g = 2, 28.0 MHz splits a line by 1 mT. Vzz is the electric field gradient's principal value of largest size, and η is |Vxx − Vyy|/|Vzz|. In the methods other than HSE06, b and Vzz are from the principal values whose axes lie nearest to HSE06's. An atom's spin is the net spin, in electrons, of all the space that is nearer to it than to any other atom, so a vacancy's is shared among its neighbours. The parts by angular momentum are those within its PAW sphere, which misses much of a diffuse orbital and can take in some of a neighbour's. Places are in Å from the defect's middle. They and the axes are in the Cartesian frame of the primitive cell below. A small v is a vacancy.", "notes": ["Spin lies in the d shell of Sc. Except in high-spin d⁵ and octahedral d³, the missing orbital term can change its couplings by up to a factor of three, or even their sign."], "structure_in_HSE06": {"in_words": "One Sc lies on a 6-fold site of Mg, with 6 O at 2.11 to 2.17 Å. One Sc lies on a 6-fold site of Mg, with 6 O at 2.11 to 2.17 Å. Those two atoms are 2.86 Å apart.", "atoms_as_element_x_y_z_spin": ["Sc -1.01 -1.01 0.00 0.39", "Sc 1.01 1.01 0.00 0.39", "O 1.04 1.04 -2.11 0.00", "O -1.04 -1.04 2.11 0.00", "O -1.04 -1.04 -2.11 0.00", "O 1.04 1.04 2.11 0.00", "O -1.14 1.14 0.00 0.05", "O 1.14 -1.14 0.00 0.05", "O 3.18 1.05 0.00 0.02", "O -3.18 -1.05 0.00 0.02", "O -1.04 -3.18 0.00 0.02", "O 1.04 3.18 0.00 0.02"]}, "spin_on_all_atoms_by_element": {"HSE06": {"Mg": 0.04, "O": 0.18, "Sc": 0.79}, "DD-PBE0": {"Mg": 0.04, "O": 0.18, "Sc": 0.79}, "r²SCAN": {"Mg": 0.03, "O": 0.18, "Sc": 0.79}, "PBEsol": {"Mg": 0.05, "O": 0.19, "Sc": 0.76}}, "isotopes": {"⁴⁵Sc": {"I": "7/2", "γ/2π_MHz/T": 10.359, "Q_barn": -0.22, "natural_abundance_percent": 100.0, "tests_on_radicals": {"with pure d spin": {"all_electron_a_in_HSE06_MHz": -230, "VASP's_error_percent": {"HSE06": 3, "r²SCAN": -24, "PBEsol": 4}}, "with s-like spin": {"all_electron_a_in_HSE06_MHz": 1569, "VASP's_error_percent": {"HSE06": -4, "r²SCAN": 1, "PBEsol": -4}}, "VASP's_error_in_b_in_HSE06_percent": 13}}, "¹⁷O": {"I": "5/2", "γ/2π_MHz/T": -5.774, "Q_barn": -0.0256, "natural_abundance_percent": 0.038, "tests_on_radicals": {"with s-like spin": {"all_electron_a_in_HSE06_MHz": -275, "VASP's_error_percent": {"HSE06": 3, "r²SCAN": 15, "PBEsol": 6}}, "with pure p spin": {"all_electron_a_in_HSE06_MHz": -58.8, "VASP's_error_percent": {"HSE06": 5, "r²SCAN": 69, "PBEsol": 19}}, "VASP's_error_in_b_in_HSE06_percent": 2}}}, "about_the_shells": "No symmetry was imposed on the runs. The approximate point group has those of the crystal's operations that keep the nearby atoms within 0.07 Å (0.2 Å in a flexible network, if its bonds match), and the main spins and their couplings within 15%, in HSE06 or on a mesh if one was run. Spins and tensors are averaged over it, since the supercell and its k-point often have less symmetry than the defect. Where they split like nuclei by more than that, the group found is too low. A shell is the nuclei of one element that lie about as far from the defect's middle and whose principal values match within about 5% of the largest, by symmetry or by chance. Its values are their mean, and its place, neighbours and axis are those of one of them. Only the defect's own atoms, those with the most spin and the most strongly coupled are given, and none that lies nearly as close to the defect's image in the next cell. The values are for one frozen structure, whose spin can be gathered on fewer atoms than ESR finds. A real centre that hops or tunnels between like distortions shows their average, and one on another of the host's sites may differ.", "approximate_point_group": "D2h", "shells": [{"nucleus": "⁴⁵Sc", "count": 2, "role": "the defect's own and the one with the most spin in HSE06", "place_Å": "-1.01 -1.01 0.00", "neighbours": "6 O at 2.11 to 2.17 Å", "spin_on_each_atom": {"HSE06": 0.394, "DD-PBE0": 0.394, "r²SCAN": 0.396, "PBEsol": 0.382}, "spin_in_its_sphere_in_HSE06": {"s": 0.005, "p": 0.008, "d": 0.387}, "isotropic_a_MHz": {"r²SCAN": -33.5}, "core's_part_of_a_in_HSE06_MHz": -73.0, "axial_b_MHz": {"HSE06": -20.9, "DD-PBE0": -20.7, "r²SCAN": -20.7, "PBEsol": -21.1}, "principal_values_in_HSE06_MHz": [-93.4, -36.5, -24.7], "axis_of_b_in_HSE06": "0.00 0.00 1.00", "quadrupole_coupling_eQVzz/h_MHz": {"HSE06": 1.94, "DD-PBE0": 1.82, "r²SCAN": 1.76, "PBEsol": 1.92}, "η_in_HSE06": 0.45}, {"nucleus": "¹⁷O", "count": 2, "place_Å": "-1.14 1.14 0.00", "from_the_nearest_atom_with_the_most_spin_Å": 2.15, "neighbours": "4 Mg at 2.06 to 2.16 Å and 2 Sc at 2.15 to 2.16 Å", "spin_on_each_atom": {"HSE06": 0.047, "DD-PBE0": 0.048, "r²SCAN": 0.048, "PBEsol": 0.048}, "spin_in_its_sphere_in_HSE06": {"s": -0.001, "p": 0.001}, "isotropic_a_MHz": {"HSE06": 3.92, "DD-PBE0": 3.78, "r²SCAN": -1.06, "PBEsol": 3.83}, "core's_part_of_a_in_HSE06_MHz": 0.5, "axial_b_MHz": {"HSE06": -4.28, "DD-PBE0": -4.45, "r²SCAN": -4.22, "PBEsol": -3.81}, "principal_values_in_HSE06_MHz": [9.36, 7.04, -4.64], "axis_of_b_in_HSE06": "0.71 -0.71 0.00", "quadrupole_coupling_eQVzz/h_MHz": {"HSE06": -0.98, "DD-PBE0": -0.99, "r²SCAN": -1.03, "PBEsol": -1.0}, "η_in_HSE06": 0.98}, {"nucleus": "¹⁷O", "count": 4, "place_Å": "3.18 1.05 0.00", "from_the_nearest_atom_with_the_most_spin_Å": 2.17, "neighbours": "5 Mg at 2.09 to 2.13 Å and 1 Sc at 2.17 Å", "spin_on_each_atom": {"HSE06": 0.016, "DD-PBE0": 0.016, "r²SCAN": 0.017, "PBEsol": 0.018}, "spin_in_its_sphere_in_HSE06": {"p": 0.005}, "isotropic_a_MHz": {"HSE06": 0.51, "DD-PBE0": 0.36, "r²SCAN": -1.4, "PBEsol": 0.9}, "core's_part_of_a_in_HSE06_MHz": 0.95, "axial_b_MHz": {"HSE06": -1.88, "DD-PBE0": -1.84, "r²SCAN": -1.89, "PBEsol": -2.08}, "principal_values_in_HSE06_MHz": [-3.25, 2.47, 2.31], "axis_of_b_in_HSE06": "-0.03 1.00 0.00", "quadrupole_coupling_eQVzz/h_MHz": {"HSE06": -0.35, "DD-PBE0": -0.35, "r²SCAN": -0.38, "PBEsol": -0.37}, "η_in_HSE06": 0.22}, {"nucleus": "¹⁷O", "count": 2, "place_Å": "3.17 -3.17 0.00", "from_the_nearest_atom_with_the_most_spin_Å": 4.71, "neighbours": "6 Mg at 2.09 to 2.10 Å", "spin_on_each_atom": {"HSE06": 0.002, "DD-PBE0": 0.002, "r²SCAN": 0.002, "PBEsol": 0.002}, "spin_in_its_sphere_in_HSE06": {"p": 0.001}, "isotropic_a_MHz": {"HSE06": -2.04, "DD-PBE0": -1.93, "r²SCAN": -2.37, "PBEsol": -3.6}, "core's_part_of_a_in_HSE06_MHz": 0.1, "axial_b_MHz": {"HSE06": -0.26, "DD-PBE0": -0.27, "r²SCAN": -0.29, "PBEsol": -0.27}, "principal_values_in_HSE06_MHz": [-2.56, -1.79, -1.76], "axis_of_b_in_HSE06": "0.71 -0.71 0.00", "quadrupole_coupling_eQVzz/h_MHz": {"HSE06": 0.3, "DD-PBE0": 0.31, "r²SCAN": 0.31, "PBEsol": 0.29}, "η_in_HSE06": 0.12}, {"nucleus": "¹⁷O", "count": 4, "place_Å": "-5.26 1.06 0.00", "from_the_nearest_atom_with_the_most_spin_Å": 4.73, "neighbours": "6 Mg at 2.06 to 2.11 Å", "spin_on_each_atom": {"HSE06": 0.0, "DD-PBE0": 0.0, "r²SCAN": 0.0, "PBEsol": 0.001}, "isotropic_a_MHz": {"HSE06": -0.53, "DD-PBE0": -0.46, "r²SCAN": -0.66, "PBEsol": -1.43}, "core's_part_of_a_in_HSE06_MHz": 0.01, "axial_b_MHz": {"HSE06": -0.09, "DD-PBE0": -0.09, "r²SCAN": -0.1, "PBEsol": -0.1}, "principal_values_in_HSE06_MHz": [-0.7, -0.45, -0.43], "axis_of_b_in_HSE06": "0.91 -0.42 0.00", "quadrupole_coupling_eQVzz/h_MHz": {"HSE06": 0.09, "DD-PBE0": 0.09, "r²SCAN": 0.09, "PBEsol": 0.09}}], "agreement_between_methods": {"about": "Each is against HSE06. The overlap is 1 − Σ|s − s′|/Σ(|s| + |s′|) over all atoms, and is 1 where their spins are the same. The counts and the mean are over the shells above that have a principal value of 5 MHz or more in HSE06, and the mean is of the changes' sizes, in the principal value whose axis lies nearest to that of HSE06's largest.", "DD-PBE0": {"overlap_of_the_atoms'_spins": 1.0, "shells_with_the_same_sign_of_a": "2 of 2", "same_strongest_shell": true, "mean_change_in_the_largest_principal_value_percent": 1}, "r²SCAN": {"overlap_of_the_atoms'_spins": 0.99, "shells_with_the_same_sign_of_a": "1 of 2", "same_strongest_shell": true, "mean_change_in_the_largest_principal_value_percent": 38}, "PBEsol": {"overlap_of_the_atoms'_spins": 0.97, "shells_with_the_same_sign_of_a": "2 of 2", "same_strongest_shell": true, "mean_change_in_the_largest_principal_value_percent": 16}}, "host_crystal": {"space_group": "Fm-3m", "primitive_cell_Å": ["2.1019 -2.1019 0.0000", "-2.1019 0.0000 -2.1019", "2.1019 2.1019 0.0000"], "supercell_matrix": [[1, 4, 5], [-1, -2, 3], [3, -2, -1]], "nearest_image_Å": 12.6}, "run_times": ["a rough start in PBEsol or PBEsol+U, an HSE06 relaxation, and the couplings in HSE06 and then in the three other methods, in VASP (160 atoms): 3,453 s on 16 vCPUs (AMD EPYC)."]}